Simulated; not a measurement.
{"material": "amorphous Zn₂₈In₂₅Sn₂₅Hf₂₂ oxide", "family": "amorphous oxide semiconductors", "design": {"base": "Sn", "second": "Hf", "second_percent": 22, "third": "Zn", "third_percent": 28, "fourth": "In", "fourth_percent": 25}, "nominal_atomic_percent": {"Hf": 8.48, "In": 9.63, "O": 61.46, "Sn": 9.63, "Zn": 10.79}, "method": "One cell of this glass, which learned potentials quenched from the melt and DFT then relaxed. One cell's values scatter about the glass's. Springs kept the hot anions from pairing. So fast a quench leaves more disorder than a real glass has, and the composition may really crystallise or unmix. VASP then calculated the cells in r²SCAN+rVV10 at one k-point, without spin. A cell counts as relaxed if no force is over 0.15 eV/Å. A learned potential proposes how the ions follow a strain or a field, and directions in which it slides are pinned. That can leave one cell's modulus a fifth too high. The moduli are Voigt's averages, an upper bound. Neighbours are counted within 1.32 times the cation's usual distance to its three nearest anions, and their means are over the cations. The mean bond length averages each kind of bond's median. The formation energy is from the elements' crystals and molecules, whose runs had their own cutoff and k-meshes, with no correction. The electrons' responses are plain r²SCAN's. ε∞ is from our DFT code, by perturbation theory on a 3×3×3 mesh, with the cells as VASP had relaxed them. The ions' part of κ is VASP's, with Born charges from a finite field at one k-point. The spectrum is VASP's, of independent electrons on a 3×3×3 mesh, with the empty bands raised by HSE06's shift. Tauc's line is fitted where α is 30,000 to 200,000 per cm, and no gap is given where it ends well below the cells' lowest transitions. The index is at 633 nm, from our DFT code's ε∞, with that spectrum's dispersion.", "check_against_measurements": {"summary": "Against measurements on dense films and bulk glasses of oxides and oxynitrides, this method's mean error, and its root-mean-square error in a change, were: density 1% low and 5% (45 cases); Young's modulus 18% low and 21% (29 cases); index 1% high and 3% (34 cases); dielectric constant κ 3% low and 37% (76 cases); Tauc gap 13% low and 23% (31 cases, and 1 with no value). Over amorphous materials of all sorts, they were 1% high and 2% for 50 bond lengths, and 1% high and 13% for 53 coordination numbers. No formation energy or thermal conductivity was compared. Those cases had ε∞ from VASP's finite field at one k-point, so the index and κ with our DFT code's ε∞ haven't been compared with measurements.", "properties": {"density": {"bar": "met", "least_change_taken_as_resolved": "12%"}, "Young's modulus": {"bar": "missed, with an error in a change of 21% (23% among films), against a bar of 11% and 64% for predicting no change", "least_change_taken_as_resolved": "26%"}, "refractive index": {"bar": "missed, with an error in a change of 4.1% among films, against a bar of 3.5% and 19% for predicting no change", "least_change_taken_as_resolved": "7%"}, "dielectric constant κ": {"bar": "missed, with an error in a change of 37% (45% among films), against a bar of 15% and 90% for predicting no change", "least_change_taken_as_resolved": "57%"}, "mean bond length": {"bar": "missed, with an error in a change of 2.7% among films, against a bar of 2% and 22% for predicting no change", "least_change_taken_as_resolved": "4%"}, "mean coordination number": {"bar": "missed, with an error in a change of 13% (15% among films), against a bar of 10% and 69% for predicting no change", "least_change_taken_as_resolved": "17%"}}}, "atoms_in_the_cell": {"Hf": 8, "In": 10, "O": 62, "Sn": 10, "Zn": 11}, "density_g_per_cm3": 7.147, "youngs_modulus_gpa": 104.017, "mean_coordination": 5.513, "mean_bond_length_angstrom": 2.096, "formation_energy_ev_per_atom": -2.18, "static_dielectric_constant": 18.193, "refractive_index": 2.1, "bulk_modulus_gpa": 95.92, "shear_modulus_gpa": 39.422, "electronic_dielectric_constant": 4.24, "hse06_gap_between_levels_at_gamma_ev": 2.748, "failures": [], "structure_from_the_learned_potential": {"cubic_cell_side_angstrom": 10.874, "positions_angstrom": {"Hf": [[0.008, 5.193, 1.167], [7.737, 9.648, 5.694], [2.133, 3.266, 5.853], [2.019, 6.426, 7.018], [4.667, 6.425, 9.612], [8.094, 5.098, 3.793], [3.264, 5.252, 1.466], [8.11, 5.183, 9.994]], "In": [[8.46, 2.73, 1.561], [5.959, 7.262, 1.789], [5.068, 10.419, 9.959], [5.571, 2.654, 0.108], [4.919, 4.394, 6.827], [2.32, 0.126, 4.795], [1.659, 8.325, 3.1], [5.054, 3.222, 3.444], [7.365, 6.373, 6.775], [8.633, 0.121, 9.855]], "O": [[2.893, 4.566, 7.382], [6.984, 1.482, 9.565], [3.845, 6.984, 6.288], [9.834, 1.158, 0.319], [4.011, 4.561, 10.415], [2.88, 6.611, 3.222], [5.619, 9.377, 1.88], [8.163, 4.059, 8.232], [3.833, 4.333, 4.911], [9.1, 8.267, 4.907], [8.456, 2.595, 6.017], [9.754, 6.41, 10.673], [6.66, 6.633, 10.66], [6.626, 8.295, 6.577], [1.525, 4.552, 2.524], [1.27, 10.43, 6.594], [3.082, 1.681, 6.647], [3.249, 9.704, 10.67], [5.599, 7.784, 3.901], [7.181, 3.415, 3.338], [6.251, 5.359, 5.296], [8.735, 9.171, 8.945], [0.411, 10.012, 3.96], [1.194, 3.665, 0.172], [9.497, 10.278, 6.443], [3.848, 3.187, 1.79], [5.061, 5.37, 2.62], [4.29, 10.123, 5.512], [4.258, 10.596, 8.032], [1.047, 9.225, 1.339], [9.026, 9.509, 1.831], [2.348, 2.125, 4.195], [1.54, 1.719, 9.13], [7.034, 4.002, 0.376], [0.943, 5.041, 5.771], [6.938, 0.338, 6.847], [10.868, 4.275, 8.428], [5.57, 2.601, 7.515], [9.541, 1.551, 8.467], [7.804, 6.644, 2.639], [2.772, 7.016, 8.906], [1.298, 1.061, 1.719], [9.066, 1.186, 2.914], [9.524, 3.878, 0.023], [8.97, 5.407, 5.629], [5.258, 8.331, 9.021], [0.283, 2.535, 6.158], [4.09, 7.034, 0.632], [6.66, 1.474, 1.572], [5.868, 5.608, 8.196], [3.083, 9.971, 3.112], [8.43, 6.652, 8.495], [4.089, 1.392, 10.507], [0.626, 8.918, 9.572], [9.564, 4.381, 2.622], [10.848, 6.816, 2.735], [7.098, 10.491, 4.012], [1.632, 6.361, 0.592], [5.612, 1.807, 4.792], [0.143, 7.413, 7.333], [1.461, 7.716, 5.214], [6.997, 9.977, 10.754]], "Sn": [[10.851, 8.913, 5.809], [4.968, 0.914, 6.482], [9.865, 4.003, 6.75], [10.788, 2.685, 9.769], [7.241, 10.493, 1.944], [10.557, 10.86, 2.092], [2.064, 8.134, 10.643], [4.491, 6.292, 4.442], [10.065, 7.7, 9.087], [7.541, 2.161, 7.778]], "Zn": [[2.395, 0.352, 8.119], [4.715, 8.727, 7.076], [7.131, 8.26, 9.563], [9.265, 7.897, 2.95], [10.598, 0.884, 6.904], [4.907, 9.565, 3.729], [0.991, 5.768, 4.018], [7.639, 1.693, 4.412], [1.949, 2.677, 2.377], [2.687, 10.706, 1.299], [2.821, 2.886, 10.1]]}}, "structure_relaxed_by_dft": {"cubic_cell_side_angstrom": 10.835, "positions_angstrom": {"Hf": [[10.831, 5.192, 1.182], [7.69, 9.611, 5.674], [2.148, 3.254, 5.836], [2.008, 6.404, 7.006], [4.65, 6.397, 9.561], [8.032, 5.076, 3.783], [3.243, 5.231, 1.458], [8.075, 5.164, 9.958]], "In": [[8.432, 2.711, 1.567], [5.929, 7.249, 1.759], [5.07, 10.352, 9.944], [5.53, 2.629, 0.124], [4.912, 4.378, 6.799], [2.305, 0.127, 4.774], [1.676, 8.312, 3.073], [5.008, 3.197, 3.45], [7.36, 6.361, 6.731], [8.608, 0.107, 9.802]], "O": [[2.892, 4.549, 7.37], [6.936, 1.451, 9.536], [3.835, 6.955, 6.266], [9.797, 1.141, 0.318], [4.012, 4.525, 10.357], [2.887, 6.611, 3.185], [5.551, 9.362, 1.825], [8.145, 4.047, 8.21], [3.805, 4.341, 4.896], [9.047, 8.202, 4.926], [8.425, 2.601, 5.998], [9.706, 6.398, 10.647], [6.621, 6.596, 10.603], [6.59, 8.268, 6.584], [1.522, 4.559, 2.546], [1.283, 10.362, 6.589], [3.062, 1.688, 6.676], [3.215, 9.679, 10.584], [5.598, 7.79, 3.885], [7.139, 3.382, 3.321], [6.242, 5.34, 5.248], [8.716, 9.153, 8.827], [0.409, 9.965, 3.956], [1.2, 3.669, 0.203], [9.459, 10.266, 6.372], [3.827, 3.181, 1.776], [5.047, 5.352, 2.6], [4.247, 10.094, 5.495], [4.26, 10.561, 8.027], [1.005, 9.19, 1.324], [8.992, 9.462, 1.832], [2.431, 2.118, 4.177], [1.539, 1.686, 9.144], [7.006, 3.965, 0.357], [0.912, 5.009, 5.786], [6.918, 0.34, 6.824], [0.012, 4.238, 8.399], [5.553, 2.597, 7.515], [9.512, 1.549, 8.44], [7.765, 6.614, 2.606], [2.743, 7.0, 8.869], [1.289, 1.065, 1.725], [9.063, 1.18, 2.921], [9.491, 3.874, 0.041], [8.952, 5.388, 5.592], [5.225, 8.295, 8.991], [0.292, 2.505, 6.086], [4.06, 7.01, 0.614], [6.638, 1.449, 1.56], [5.869, 5.592, 8.156], [3.07, 9.981, 3.062], [8.404, 6.629, 8.465], [4.043, 1.325, 10.566], [0.622, 8.924, 9.521], [9.529, 4.362, 2.637], [10.815, 6.802, 2.719], [7.049, 10.44, 3.983], [1.624, 6.334, 0.579], [5.588, 1.796, 4.799], [0.141, 7.374, 7.313], [1.462, 7.668, 5.192], [7.009, 9.891, 10.702]], "Sn": [[10.809, 8.874, 5.793], [4.939, 0.912, 6.485], [9.858, 3.986, 6.707], [10.754, 2.67, 9.758], [7.209, 10.431, 1.923], [10.529, 10.804, 2.078], [2.047, 8.117, 10.609], [4.483, 6.294, 4.415], [10.032, 7.684, 9.062], [7.522, 2.157, 7.762]], "Zn": [[2.381, 0.307, 8.135], [4.677, 8.696, 7.051], [7.116, 8.213, 9.451], [9.22, 7.862, 2.957], [10.579, 0.874, 6.883], [4.883, 9.566, 3.701], [0.948, 5.761, 4.039], [7.624, 1.683, 4.404], [1.909, 2.684, 2.378], [2.753, 10.777, 1.232], [2.815, 2.892, 10.047]]}}, "run_times": ["r²SCAN response to a field in our DFT code, 4 runs (101 to 104 atoms): 33 to 38 s each on one H100."]}